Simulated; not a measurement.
{"formula": "Li3TbHo2Se6", "space_group": "C2/m", "property": "effective masses", "method": {"name": "r²SCAN without spin–orbit coupling or phonons, as the bare bands' conductivity masses, averaged over each edge's carriers at 300 K", "program": "Our DFT code and BoltzTraP2 26.3.1", "known_error": "We have no test with 4f electrons in the core, and in our tests against HSE06 with spin–orbit coupling, r²SCAN's mean masses were 8% off for the electrons of 12 semiconductors and 13% off for the holes of nine, which were mostly too light."}, "notes": ["A carrier's mass is the harmonic mean over directions.", "The distance to the next band is the least at one k-point, among the states within 0.1 eV of the edge.", "Real 4f levels, which are left out, can lie within the gap, and then take the place of a band edge.", "Coordinates of k are in the reciprocal axes of the conventional cell.", "The remaining notes are on the crystal's structure and ground state.", "Tb and Ho are calculated as trivalent, with their 4f electrons held in the core, so those moments and levels are left out. Their PAW files are pslibrary's, regenerated with an added f projector that was set by agreement with VASP.", "The gap in r²SCAN is typically 20 to 30% too narrow, by our tests."], "values": {"electron_mass_mₑ": 0.44, "electron_masses_by_direction_mₑ": {"along a": 0.41, "along b": 0.41, "normal to the ab plane": 0.54}, "electron_density_of_states_mass_mₑ": 1.2, "effective_density_of_conduction_states_at_300_K_per_cm3": 3.1e+19, "conduction_bottom_at": "zone-boundary point k = (0.5, 0.5, −0.5)", "distance_to_the_next_conduction_band_eV": 0.57, "hole_mass_mₑ": 0.77, "hole_masses_by_direction_mₑ": {"normal to the ab plane": 0.35, "along a": 1.8, "along b": 1.8}, "hole_density_of_states_mass_mₑ": 2.1, "effective_density_of_valence_states_at_300_K_per_cm3": 7.9e+19, "valence_top_at": "near k = (0, 0.23, 0)", "distance_to_the_next_valence_band_eV": 0.01}, "structure": {"cell": {"a": 7.011, "b": 12.145, "c": 6.895, "beta": 109.82}, "sites": [["Li", "2a", 0, 0, 0], ["Li", "4g", 0, 0.3328, 0], ["Tb", "2d", 0, 0.5, 0.5], ["Ho", "4h", 0, 0.1666, 0.5], ["Se", "4i", 0.2481, 0, 0.7513], ["Se", "8j", 0.2485, 0.1679, 0.2492]], "relaxed_in": "r²SCAN", "starting_structure": "a calculated one from the Alexandria database"}, "ground_state": {"method": "r²SCAN", "program": "our DFT code", "energy_above_hull_meV_per_atom": 0, "magnetic_order_without_4f_moments": "none"}, "notes_on_the_results": {"notes": ["The valence band comes within 0.02 eV of its top at a point near k = (0.12, 0.15, −0.03) too."]}, "run_times": {"this_property": ["Our DFT code, r²SCAN single point with band energies, 6 runs (12 atoms, 36 k-points): from 12 s to 34 s (both of those: bands at 320 k-points) on 16 vCPUs, summing to 2.1 min.", "Our DFT code, r²SCAN single point with band energies (12 atoms, 36 k-points, bands at 1 k-point): 17 s on 4 vCPUs (Intel Xeon).", "BoltzTraP2, band interpolation and Boltzmann transport (12 atoms, 5 bands, 715 irreducible k-points): 20 s on 4 vCPUs (AMD EPYC).", "Together these used 36 vCPU-minutes."]}}